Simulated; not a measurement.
{"formula": "ZrNiB4", "space_group": "Pbam", "property": "orbital make-up of the electronic states", "method": {"name": "r²SCAN, with Löwdin's projections of the states", "program": "our DFT code", "known_error": "In our tests on 61 crystals, our DFT code and VASP agreed within 0.05 eV on a centre and 1 point on a share nine times in ten, but another choice of orbitals often changes a share by 10 to 60% of itself, and typically moves a centre by 0.1 eV, or by 0.3 for an early metal's d and 0.7 for a metal's p."}, "notes": ["Our DFT code projects the states on free atoms' orbitals, made orthogonal by Löwdin's method, and our own script averages over energy, so counts and shares are approximate.", "A shell's centre is the mean energy of the middle 80% of its filled states, over all its element's atoms, and its marks are the means around their 10% and 90% points. Its count includes its share of the bonds, so a formally empty shell has one too.", "Energies are from the Fermi level, and states are counted down to −12 eV, or −17 for Zr 4d and B 2p. A shell may have gaps between its marks, so its centre is a mean and needn't be a level. Weight in a distant band can pull a mark far out, and the centre too.", "Densities of states are of both spins, and are converged to about 5%, except beside narrow peaks and in dips. Those at the Fermi level are averaged over about 0.1 eV, so beside a steep edge they take in its tail.", "The rest of the states lies in shells that aren't named, such as most elements' outer s, or in no orbital, as between the atoms. Most metals' empty p shells aren't projected on, so their neighbours' counts and shares take in part of that weight."], "values": {"filled_shells": {"Zr 4d": {"electrons_per_atom": 2.9, "centre_eV": -4.16, "lower_mark_eV": -9.5, "upper_mark_eV": -0.7}, "Ni 3d": {"electrons_per_atom": 8.7, "centre_eV": -3.0, "lower_mark_eV": -5.3, "upper_mark_eV": -1.0}, "B 2p": {"electrons_per_atom": 2.6, "centre_eV": -5.39, "lower_mark_eV": -10.3, "upper_mark_eV": -1.8}}, "states_at_the_fermi_level_per_eV_per_atom": 0.29, "mean_states_per_eV_per_atom_in_ranges_from_the_fermi_level": {"−1.5 to 0 eV": 0.34, "−0.3 to 0 eV": 0.35, "0 to 0.3 eV": 0.26, "0 to 1.5 eV": 0.24}, "shares_at_the_fermi_level_percent": {"Ni 3d": 40, "B 2p": 35, "Zr 4d": 20, "the rest": 5}, "states_at_the_fermi_level_per_eV_per_atom_of_its_element": {"Zr 4d": 0.34, "Ni 3d": 0.69, "B 2p": 0.15}}, "structure": {"cell": {"a": 5.785, "b": 11.223, "c": 3.277}, "sites": [["Zr", "4g", 0.1256, 0.1516, 0], ["Ni", "4g", 0.133, 0.4116, 0], ["B", "4h", 0.0266, 0.6937, 0.5], ["B", "4h", 0.1165, 0.5484, 0.5], ["B", "4h", 0.1336, 0.9679, 0.5], ["B", "4h", 0.2122, 0.8133, 0.5]], "relaxed_in": "r²SCAN", "starting_structure": "a calculated one from the Alexandria database"}, "ground_state": {"method": "r²SCAN", "program": "our DFT code", "energy_above_hull_meV_per_atom": 8, "magnetic_order": "none"}, "notes_on_the_results": {"notes": ["Within 1.5 eV of the Fermi level the density of states, per eV and atom and averaged over about 0.1 eV, is highest (0.40) at −1.35 eV. Within 1.5 eV of the Fermi level it is lowest (0.21) at +1.05 eV."]}, "run_times": {"this_property": ["Our DFT code, r²SCAN single point with density of states (24 atoms, 264 k-points, 1,440-point k-mesh for the density of states): 44 s on 16 vCPUs (AMD EPYC)."]}}